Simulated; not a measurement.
{"formula": "Sr2YSe3", "space_group": "P-3m1", "property": "relaxed structure and formation energy", "method": {"name": "r²SCAN+rVV10", "program": "dft"}, "notes": ["A learned potential took the relaxation's first steps, and DFT finished it. No distortion of lower symmetry was looked for, except any that an order of spins or orbitals brings, so the crystal may be unstable against one.", "The hull is built from a list of measured and predicted phases of these elements, in the same method. Most of those were relaxed by a learned potential and then loosely by DFT, which in a few left the potential's cell as it was.", "In our tests the cohesive energies of 22 transition metals missed by 0.4 eV per atom on average, and a compound carries its elements' errors in proportion.", "The states at the Fermi level are averaged over about 0.1 eV.", "A label such as Se1 counts that element's sites, in the structure's order.", "The formation energy is relative to fcc Sr (ferromagnetic in r²SCAN+rVV10, unlike the real metal; the moments lower that metal by about 8 meV per Sr atom), hcp Y (ferromagnetic in r²SCAN+rVV10, unlike the real metal; the moments lower that metal by about 40 meV per Y atom) and trigonal Se.", "Our list of phases has no other structure of this formula, so none was compared."], "structure": {"cell": {"a": 4.247, "c": 10.604}, "sites": [["Sr", "2d", "1/3", "2/3", 0.3273], ["Y", "1a", 0, 0, 0], ["Se", "1b", 0, 0, 0.5], ["Se", "2d", "1/3", "2/3", 0.8493]], "relaxed_in": "r²SCAN+rVV10", "before_relaxation": {"source": "a calculated one from the Open Quantum Materials Database", "space_group": "P-3m1", "cell": {"a": 4.274, "c": 10.671}, "sites": [["Sr", "2d", "1/3", "2/3", 0.3275], ["Y", "1a", 0, 0, 0], ["Se", "1b", 0, 0, 0.5], ["Se", "2d", "1/3", "2/3", 0.8488]]}}, "values": {"formation_energy_eV_per_atom": -2.248, "energy_above_hull_meV_per_atom": 24, "cohesive_energy_eV_per_atom": 4.97, "band_gap_eV": 0.0, "states_at_fermi_level_per_eV_per_atom": 0.25, "unenhanced_sommerfeld_coefficient_mJ_per_K2_per_mol_of_atoms": 0.58, "density_g_per_cm3": 5.02, "volume_Å3_per_atom": 27.61, "magnetic_order": "none", "dimensions_of_bonding": 3, "is_polar": false, "nearest_neighbours_Å": {"Y–Se": 2.93, "Sr–Se": 3.06}, "neighbours": {"Sr": "6 Se (3 at 3.06 and 3 at 3.09 Å) [SrSe₆ octahedron]", "Y": "6 Se at 2.93 Å [YSe₆ octahedron, angles 87 to 93°]", "Se1": "6 Sr at 3.06 Å", "Se2": "3 Y at 2.93 Å and 3 Sr at 3.09 Å"}, "lowest_mixture_of_other_formulas": [{"formula": "SrSe", "space_group": "Fm-3m", "share_of_atoms": 0.667, "formation_energy_eV_per_atom": -2.388, "structure_is_from": "the Materials Project"}, {"formula": "YSe", "space_group": "Fm-3m", "share_of_atoms": 0.333, "formation_energy_eV_per_atom": -2.041, "structure_is_from": "the Materials Project"}], "energy_above_that_mixture_meV_per_atom": 24}, "notes_on_the_results": {"notes": ["Through its 6 Se, Sr shares edges with 9 Sr and 3 Y, and corners with 3 Sr (Sr–Se–Sr 180°) and 3 Y. Through its 6 Se, Y shares edges with 6 Sr and 6 Y, and corners with 6 Sr.", "No lower state came from starting with parallel or opposed spins."], "on_the_method": {"known_error": "On compounds with a large volume per atom in our tests, it missed measured formation enthalpies by 0.06 eV per atom and volumes by 1.7% on average. Its competing phases and elements may have used any of our builds. Put on one zero, their energies agreed within 0.13 meV per atom in nine of ten, but about one magnetic run in fifty ended in another state."}}, "run_times": {"relaxation_and_ground_state": ["The learned potential PET-MAD, first guess at the structure, which DFT may not use (6 atoms): 10 s on 4 vCPUs (Intel Xeon).", "r²SCAN+rVV10 single point, 7 runs (6 atoms): from 7 s (243 k-points, light settings) to 19 s (243 k-points, spin-polarised, light settings) on 4 vCPUs (Intel Xeon), summing to 1.7 min.", "r²SCAN+rVV10 single point, 3 runs (12 atoms, 144 k-points, spin-polarised, light settings): 6 to 12 s each on 16 vCPUs (AMD EPYC), summing to 26 s.", "r²SCAN+rVV10 relaxation (6 atoms, 243 k-points, 5 steps): 8 s on 16 vCPUs (AMD EPYC).", "r²SCAN+rVV10 single point with band energies (6 atoms, 243 k-points, bands at 192 k-points): 7 s on 16 vCPUs (AMD EPYC).", "Together these used 18 vCPU-minutes."]}}